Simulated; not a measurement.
{"material": "Hf₃Si₂ on InAlAs₂(001)", "family": "semiconductors under one contact", "design": {"semiconductor": "InAlAs2", "face": "(001)", "contact": "Hf3Si2"}, "name": "Hf₃Si₂ on InAlAs₂(001)", "semiconductor": "InAlAs2", "semiconductor_face": "(001)", "contact": "Hf3Si2", "contact_structure": "U₃Si₂ type", "contact_space_group": "P4/mbm", "spin": "none, so any magnetic order is left out", "terminating_element": null, "segregated_element": null, "method": "Periodic cells of alternating semiconductor and contact, each with two interfaces and its own orientation of the contact, which takes the strain. The learned potential PET-MAD chose each cell's endings and arrangement. Our DFT code then relaxed all but the semiconductor's middle in r²SCAN (PAW, 480 eV). A barrier joins r²SCAN's Fermi level to the bulk's HSE06 band edges through the electrostatic potential in that middle, with spin–orbit coupling in the valence edge. It and the interface energy are means of the cell's two interfaces. The interface energy is against the bulk semiconductor and the strained contact, whose strain energy is the learned potential's, at the chemical potentials given, which are in the middle of any range that is left free, and against the pure element for any added atoms. That with no reservoir has each cell at the potentials that favour it least, of those that the two crystals allow with the difference between the two mixed elements held as given. A relaxation has settled once its forces are under 0.12 eV/Å and the next step promises under 0.03 eV, or once they are under 0.35 eV/Å and two steps have gained under 0.03 eV.", "check_against_measurements": {"summary": "The calculated electron barriers were compared with 84 published values, for cleanly laid metals and a few silicides on 16 semiconductors, and their difference between two semiconductors under one contact was 0.42 eV off (root mean square), or 0.38 eV without two partly finished cases. Diamond, SiC, GaN and ZnO were then set aside, as their barriers had been 0.6 to 1.2 eV off in separate checks of changing the contact, and on the other eleven it was 0.30 eV off, against 0.58 eV for predicting none, with barriers that were 0.16 eV too low on average, and nearly 0.4 eV on ZnS, ZnTe and CdTe. The difference between two contacts on one III–V crystal was worse than predicting none, and so was that between two nitrides or other such compounds on Si or Ge. On Ge, counting a later comparison, six of the seven contacts that were calculated under 0.35 eV measure 0.49 to 0.60. The ordered alloys, InAs, GaSb, AlSb, AlP, BP, BAs, BeTe, CdSe, the polar faces of CdS, compound contacts on any of these but Si and Ge, hole barriers, interface energies and the effect of changing the face are unchecked.", "properties": {"electron barrier": {"bar": "missed, with an error in a change of 0.42 eV, against a bar of 0.40 and 1.50 for predicting no change, once two partly finished cases are counted", "least_change_taken_as_resolved": "0.45 eV"}}, "failed": {"a barrier's change between two contacts on one III–V crystal": "an error in a change of 0.22 eV, against a bar of 0.40 and 0.17 for predicting no change", "a barrier's change between two nitrides or other such compounds on Si or Ge": "an error in a change of 0.36 eV, against a bar of 0.40 and 0.26 for predicting no change"}}, "notes": ["with one cell, the barrier is that of the arrangement found, and another search could give a different one", "arsenic's chemical potential is against its layers as r²SCAN relaxed them, which lie much further apart than in grey arsenic", "every interface is clean and at 0 K; the search lets the outer 3 to 4 Å of each crystal mix, which for a reactive metal can take up most or all of the contact, as that may be only 11 Å thick", "the search is short and can miss the lowest arrangement, and the barriers have no image lowering or band bending", "the k-mesh is shifted to leave out the zone's centre, so states at a band's very edge aren't sampled; a negative barrier means that the Fermi level lies in the band, and its size is rough", "VASP supplied the band edges' small steps from the k-mesh to the true extrema, and the spin–orbit shift", "the two mixed elements' chemical potentials differ as the energies of formation of InAs and AlAs do, or as nearly as the contact allows", "InAlAs₂ is an ordered crystal, which stands for the alloy with equal parts"], "caution": "Some of these results are doubtful; see the notes after them.", "electron_barrier_eV": 0.28, "hole_barrier_eV": 1.08, "hse06_band_gap_eV": 1.36, "interface_energy_J_per_m2": 0.37, "interface_energy_with_no_reservoir_J_per_m2": 1.14, "values_are": "means over the cells", "cells_without_a_result": 0, "barrier_standard_error_eV": 0.14, "barrier_standard_error_is": "from the 0.14 eV by which such a contact's cells usually scatter", "chemical_potentials_against_the_elements_eV": {"In": -0.37, "Al": -0.85, "As": -0.37, "Hf": -0.7, "Si": -1.05}, "cells": [{"contact_face": "(001)", "contact_strains_percent": [-6.2, -6.2], "area_angstrom2": 86.3, "formula": "Al20As47Hf44In20Si24", "electron_barrier_eV": 0.28, "hole_barrier_eV": 1.08, "interface_energy_J_per_m2": 0.37, "k_mesh": [4, 4, 1], "largest_force_eV_per_angstrom": 0.062, "relaxation_settled": true, "thickest_mixed_layer_angstrom": 0.0, "contact_atoms": 68, "contact_atoms_over_3.6_angstrom_from_the_semiconductors": 47, "structure_from_the_learned_potential": {"lattice_angstrom": [[4.156, 8.311, 0.0], [-8.311, 4.156, 0.0], [0.403, -4.202, 38.738]], "species": ["Hf", "Hf", "Si", "Si", "Si", "Si", "Hf", "Hf", "Si", "Si", "Si", "Si", "Hf", "Hf", "Hf", "Hf", "Hf", "Hf", "Hf", "Hf", "As", "As", "As", "As", "As", "As", "In", "In", "In", "In", "In", "As", "As", "As", "As", "As", "Al", "Al", "Al", "Al", "Al", "As", "As", "As", "As", "As", "In", "In", "In", "In", "In", "As", "As", "As", "As", "As", "Al", "Al", "Al", "Al", "Al", "As", "As", "As", "As", "As", "In", "In", "In", "In", "In", "As", "As", "As", "As", "As", "Al", "Al", "Al", "Al", "Al", "As", "As", "As", "As", "As", "In", "In", "In", "In", "In", "As", "As", "As", "As", "As", "Al", "Al", "Al", "Al", "Al", "As", "As", "As", "As", "As", "As", "Hf", "Hf", "Hf", "Hf", "Hf", "Hf", "Hf", "Hf", "Si", "Si", "Si", "Si", "Si", "Si", "Hf", "Si", "Hf", "Si", "Hf", "Hf", "Hf", "Hf", "Hf", "Hf", "Hf", "Hf", "Hf", "Hf", "Si", "Si", "Si", "Si", "Si", "Si", "Si", "Si", "Hf", "Hf", "Hf", "Hf", "Hf", "Hf", "Hf", "Hf", "Hf", "Hf", "Hf", "Hf"], "cartesian_positions_angstrom": [[-2.081, 6.241, -15.637], [2.075, 4.164, -15.592], [-2.082, 8.84, -15.551], [-2.076, 3.642, -15.55], [-4.694, 6.218, -15.546], [0.532, 6.266, -15.544], [-0.003, 0.009, -15.539], [-4.158, 2.085, -15.53], [-5.714, 4.147, -15.506], [1.553, 8.338, -15.504], [-4.148, 9.878, -15.466], [-0.01, 2.604, -15.463], [-0.3, 4.63, -13.688], [-3.864, 7.856, -13.686], [-0.454, 7.971, -13.652], [-3.706, 4.518, -13.651], [2.463, 6.567, -13.591], [-6.62, 5.922, -13.59], [-2.325, 10.768, -13.553], [-1.83, 1.716, -13.549], [0.002, 0.009, -12.707], [2.074, 4.168, -12.441], [-2.301, 8.537, -11.737], [-1.858, 3.95, -11.737], [1.19, 8.264, -11.672], [-5.348, 4.218, -11.672], [-2.066, 6.246, -10.3], [2.098, 6.156, -10.289], [-6.234, 6.339, -10.294], [-2.106, 1.951, -10.07], [-2.037, 10.531, -10.067], [0.004, 6.186, -8.671], [-4.142, 6.294, -8.675], [-4.191, 10.441, -8.616], [0.052, 2.042, -8.622], [0.008, 10.396, -8.488], [-4.148, 4.224, -7.247], [-4.141, 8.334, -7.271], [0.005, 0.01, -7.217], [-0.007, 4.145, -7.272], [0.0, 8.258, -7.245], [-6.222, 4.159, -5.908], [-6.23, 8.312, -5.937], [2.075, 8.309, -5.908], [-2.07, 4.163, -5.918], [-2.078, 8.305, -5.917], [-2.078, 10.389, -4.298], [-6.233, 6.233, -4.298], [2.078, 6.233, -4.298], [-2.078, 2.078, -4.298], [-2.078, 6.233, -4.298], [-4.156, 2.078, -2.695], [-4.156, 6.233, -2.695], [-4.156, 10.389, -2.695], [0.0, 2.078, -2.695], [0.0, 6.233, -2.695], [-4.156, 4.156, -1.348], [-4.156, 8.311, -1.348], [0.0, 0.0, -1.348], [0.0, 4.156, -1.348], [0.0, 8.311, -1.348], [-6.233, 4.156, 0.0], [-6.233, 8.311, 0.0], [2.078, 8.311, 0.0], [-2.078, 4.156, 0.0], [-2.078, 8.311, 0.0], [-2.078, 10.389, 1.603], [-6.233, 6.233, 1.603], [2.078, 6.233, 1.603], [-2.078, 2.078, 1.603], [-2.078, 6.233, 1.603], [-4.156, 2.078, 3.206], [-4.156, 6.233, 3.206], [-4.156, 10.389, 3.206], [0.0, 2.078, 3.206], [0.0, 6.233, 3.206], [-4.156, 4.156, 4.554], [-4.156, 8.311, 4.554], [0.0, 0.0, 4.554], [0.0, 4.156, 4.554], [0.0, 8.311, 4.554], [-6.226, 4.108, 5.918], [-6.237, 8.351, 5.921], [2.071, 8.323, 5.885], [-2.088, 4.141, 5.944], [-2.069, 8.291, 5.893], [-6.277, 6.228, 7.436], [-1.94, 10.325, 7.524], [-2.08, 6.246, 7.52], [-2.177, 2.035, 7.532], [2.097, 6.298, 7.523], [-0.041, 2.018, 9.057], [-4.043, 10.371, 9.064], [-4.226, 6.227, 9.079], [0.008, 6.362, 9.112], [0.018, 10.289, 9.326], [-0.189, 4.183, 10.222], [-4.547, 8.323, 10.327], [-8.171, 4.128, 10.431], [-4.116, 4.181, 10.465], [-0.022, 8.205, 10.872], [-2.038, 4.974, 11.616], [1.736, 3.938, 11.65], [2.375, 7.461, 11.663], [-5.929, 4.112, 12.281], [-3.611, 8.274, 12.592], [-1.709, 2.044, 12.735], [-0.042, 3.873, 13.562], [0.032, 0.342, 13.58], [-5.44, 6.51, 13.574], [2.727, 5.766, 13.585], [-1.84, 6.628, 13.598], [-2.003, 10.033, 13.613], [-3.463, 3.707, 13.628], [0.783, 8.534, 13.652], [0.909, 2.042, 15.433], [-3.755, 10.86, 15.436], [-3.74, 5.688, 15.442], [1.948, 4.104, 15.496], [-0.115, 10.347, 15.509], [-1.682, 4.642, 15.517], [-3.762, 8.272, 15.515], [2.478, 7.738, 15.52], [-5.835, 4.121, 15.519], [-1.156, 8.277, 15.546], [-1.68, 2.038, 15.588], [0.403, 6.182, 15.608], [0.819, 8.589, 17.444], [-5.41, 6.496, 17.394], [-0.013, 3.793, 17.436], [-2.106, 10.053, 17.407], [2.81, 5.766, 17.422], [-3.458, 3.71, 17.418], [-2.006, 6.61, 17.432], [0.109, 0.376, 17.404], [2.495, 7.746, 19.353], [-3.754, 5.675, 19.351], [-1.69, 4.641, 19.356], [-3.757, 10.871, 19.35], [-1.161, 8.282, 19.353], [0.93, 2.042, 19.354], [1.961, 4.106, 19.35], [-0.129, 10.347, 19.357], [-1.676, 2.038, 19.352], [-3.756, 8.272, 19.354], [0.402, 6.192, 19.35], [-5.833, 4.116, 19.356], [0.806, 8.575, 21.27], [-5.396, 6.51, 21.298], [-0.001, 3.816, 21.271], [-2.114, 10.039, 21.298], [2.798, 5.772, 21.285], [-3.459, 3.712, 21.285], [-1.993, 6.616, 21.286], [0.107, 0.367, 21.285]]}, "structure_relaxed_in_r2scan": {"lattice_angstrom": [[4.156, 8.311, 0.0], [-8.311, 4.156, 0.0], [0.404, -4.202, 38.735]], "species": ["Hf", "Hf", "Si", "Si", "Si", "Si", "Hf", "Hf", "Si", "Si", "Si", "Si", "Hf", "Hf", "Hf", "Hf", "Hf", "Hf", "Hf", "Hf", "As", "As", "As", "As", "As", "As", "In", "In", "In", "In", "In", "As", "As", "As", "As", "As", "Al", "Al", "Al", "Al", "Al", "As", "As", "As", "As", "As", "In", "In", "In", "In", "In", "As", "As", "As", "As", "As", "Al", "Al", "Al", "Al", "Al", "As", "As", "As", "As", "As", "In", "In", "In", "In", "In", "As", "As", "As", "As", "As", "Al", "Al", "Al", "Al", "Al", "As", "As", "As", "As", "As", "In", "In", "In", "In", "In", "As", "As", "As", "As", "As", "Al", "Al", "Al", "Al", "Al", "As", "As", "As", "As", "As", "As", "Hf", "Hf", "Hf", "Hf", "Hf", "Hf", "Hf", "Hf", "Si", "Si", "Si", "Si", "Si", "Si", "Hf", "Si", "Hf", "Si", "Hf", "Hf", "Hf", "Hf", "Hf", "Hf", "Hf", "Hf", "Hf", "Hf", "Si", "Si", "Si", "Si", "Si", "Si", "Si", "Si", "Hf", "Hf", "Hf", "Hf", "Hf", "Hf", "Hf", "Hf", "Hf", "Hf", "Hf", "Hf"], "cartesian_positions_angstrom": [[-2.081, 6.24, -15.669], [2.075, 4.162, -15.568], [-2.082, 8.838, -15.55], [-2.084, 3.643, -15.55], [-4.689, 6.217, -15.565], [0.528, 6.263, -15.565], [-0.004, 0.007, -15.489], [-4.16, 2.085, -15.561], [-5.709, 4.142, -15.523], [1.545, 8.339, -15.522], [-4.15, 9.874, -15.457], [-0.014, 2.608, -15.456], [-0.321, 4.678, -13.678], [-3.846, 7.805, -13.677], [-0.458, 7.951, -13.649], [-3.707, 4.528, -13.649], [2.441, 6.558, -13.596], [-6.603, 5.921, -13.599], [-2.32, 10.772, -13.566], [-1.844, 1.708, -13.565], [-0.003, 0.008, -12.638], [2.071, 4.161, -12.428], [-2.304, 8.53, -11.71], [-1.864, 3.947, -11.712], [1.186, 8.223, -11.663], [-5.35, 4.253, -11.664], [-2.074, 6.239, -10.276], [2.119, 6.12, -10.298], [-6.27, 6.359, -10.297], [-2.099, 1.911, -10.102], [-2.054, 10.562, -10.099], [0.015, 6.187, -8.651], [-4.166, 6.287, -8.651], [-4.178, 10.433, -8.586], [0.024, 2.041, -8.588], [0.001, 10.392, -8.503], [-4.151, 4.208, -7.254], [-4.136, 8.327, -7.264], [0.002, 0.004, -7.209], [-0.016, 4.145, -7.264], [-0.001, 8.265, -7.253], [-6.222, 4.158, -5.892], [-6.232, 8.312, -5.92], [2.069, 8.31, -5.892], [-2.078, 4.163, -5.9], [-2.075, 8.305, -5.899], [-2.078, 10.389, -4.298], [-6.233, 6.233, -4.298], [2.078, 6.233, -4.298], [-2.078, 2.078, -4.298], [-2.078, 6.233, -4.298], [-4.156, 2.078, -2.695], [-4.156, 6.233, -2.695], [-4.156, 10.389, -2.695], [0.0, 2.078, -2.695], [0.0, 6.233, -2.695], [-4.156, 4.156, -1.348], [-4.156, 8.311, -1.348], [0.0, 0.0, -1.348], [0.0, 4.156, -1.348], [0.0, 8.311, -1.348], [-6.233, 4.156, 0.0], [-6.233, 8.311, 0.0], [2.078, 8.311, 0.0], [-2.078, 4.156, 0.0], [-2.078, 8.311, 0.0], [-2.078, 10.389, 1.603], [-6.233, 6.233, 1.603], [2.078, 6.233, 1.603], [-2.078, 2.078, 1.603], [-2.078, 6.233, 1.603], [-4.156, 2.078, 3.206], [-4.156, 6.233, 3.206], [-4.156, 10.389, 3.206], [0.0, 2.078, 3.206], [0.0, 6.233, 3.206], [-4.156, 4.156, 4.554], [-4.156, 8.311, 4.554], [0.0, 0.0, 4.554], [0.0, 4.156, 4.554], [0.0, 8.311, 4.554], [-6.227, 4.113, 5.904], [-6.234, 8.353, 5.906], [2.073, 8.315, 5.881], [-2.084, 4.138, 5.931], [-2.069, 8.296, 5.885], [-6.278, 6.234, 7.437], [-1.956, 10.335, 7.521], [-2.063, 6.245, 7.515], [-2.165, 2.031, 7.531], [2.105, 6.287, 7.533], [-0.036, 2.026, 9.057], [-4.049, 10.378, 9.074], [-4.213, 6.223, 9.056], [0.016, 6.355, 9.119], [0.01, 10.301, 9.296], [-0.178, 4.176, 10.256], [-4.508, 8.307, 10.344], [-8.152, 4.14, 10.468], [-4.124, 4.182, 10.467], [-0.021, 8.225, 10.872], [-2.05, 4.979, 11.599], [1.769, 3.933, 11.644], [2.353, 7.491, 11.648], [-5.924, 4.127, 12.272], [-3.608, 8.283, 12.605], [-1.703, 2.039, 12.682], [-0.03, 3.873, 13.572], [0.04, 0.336, 13.576], [-5.418, 6.513, 13.57], [2.694, 5.783, 13.599], [-1.843, 6.613, 13.617], [-2.036, 10.067, 13.601], [-3.474, 3.684, 13.615], [0.786, 8.54, 13.668], [0.911, 2.043, 15.427], [-3.76, 10.863, 15.449], [-3.745, 5.682, 15.444], [1.936, 4.112, 15.513], [-0.121, 10.353, 15.51], [-1.682, 4.642, 15.532], [-3.766, 8.273, 15.483], [2.478, 7.734, 15.54], [-5.839, 4.123, 15.498], [-1.161, 8.284, 15.531], [-1.682, 2.033, 15.537], [0.397, 6.194, 15.618], [0.808, 8.602, 17.434], [-5.422, 6.499, 17.394], [-0.013, 3.776, 17.418], [-2.101, 10.047, 17.413], [2.813, 5.769, 17.421], [-3.468, 3.716, 17.404], [-2.014, 6.616, 17.418], [0.11, 0.376, 17.394], [2.493, 7.74, 19.349], [-3.759, 5.676, 19.343], [-1.696, 4.642, 19.345], [-3.759, 10.871, 19.343], [-1.164, 8.281, 19.355], [0.934, 2.043, 19.352], [1.96, 4.105, 19.349], [-0.134, 10.346, 19.353], [-1.677, 2.034, 19.346], [-3.758, 8.273, 19.36], [0.397, 6.192, 19.334], [-5.835, 4.117, 19.351], [0.8, 8.569, 21.264], [-5.396, 6.512, 21.308], [-0.002, 3.818, 21.266], [-2.117, 10.033, 21.307], [2.81, 5.778, 21.294], [-3.465, 3.725, 21.273], [-2.012, 6.608, 21.292], [0.107, 0.353, 21.276]]}}], "notes_on_the_results": {"notes": ["in cell 1 the two interfaces together are rich in the semiconductor's anions, as the search could choose among a face's endings and add atoms; a real contact with fewer to draw on could have another barrier", "the search could add or remove atoms at the chemical potentials given, as if from a reservoir, and the interface energy includes what that gained; had the two crystals been their only source, with pure elements left over or the alloy's proportions shifted, the same cells would give 1.14 J/m², or less if those elements reacted in turn", "along (001) this ordered alloy is a stack of pure planes, and the search tried only three of each face's four endings, so which parent compound's layer meets the contact, and a surplus of up to a plane, may come from that limit or from only a slight preference"]}, "run_times": ["structure search with the learned potential PET-MAD (155 atoms): 790 s on 16 vCPUs (AMD EPYC).", "r²SCAN relaxation in our DFT code (155 atoms): 268 s on 16 vCPUs (AMD EPYC).", "r²SCAN single point in our DFT code (155 atoms): 499 s on 60 vCPUs (AMD EPYC)."]}